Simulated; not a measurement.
{"formula": "CaSO4", "space_group": "Cmcm", "property": "Seebeck coefficient against doping and temperature", "of": {"carriers": "holes"}, "method": {"name": "Boltzmann equation at a constant relaxation time, on r²SCAN's bands with spin–orbit coupling", "program": "The DFT code and BoltzTraP2 26.3.1"}, "notes": ["BoltzTraP2 interpolated the bands from 186 k-points that symmetry leaves distinct, and misses further points near the edges by about 1 meV.", "Each mass is that of one parabolic band with as many holes and the same conductivity or Seebeck coefficient.", "The values without an axis are for grains of all orientations side by side.", "While one sign of carrier conducts, the coefficient depends on how the relaxation time changes with energy, and not on its length. The second set of values has scattering in proportion to the density of states, which in doped crystals missed measurements by more, nearly always falling short, and sometimes had the wrong sign.", "Doping only moves the Fermi level in the static crystal's bands, which is crude at 10²¹ per cm³. Phonon drag and polarons are left out, and whether the crystal can be so doped or so heated isn't calculated.", "The remaining notes are on the crystal's structure and ground state.", "The gap in r²SCAN is typically 20 to 30% too narrow, by our tests."], "caution": "Some of these results are doubtful; see the notes after them.", "structure": {"cell": {"a": 7.005, "b": 6.203, "c": 7.011}, "sites": [["Ca", "4c", 0, 0.1495, 0.25], ["S", "4c", 0, 0.6531, 0.25], ["O", "8f", 0, 0.2036, 0.5813], ["O", "8g", 0.1702, 0.512, 0.25]], "relaxed_in": "r²SCAN", "starting_structure": "a measured one from the Crystallography Open Database"}, "values": {"net_doping_per_cm3": [1e+18, 1e+19, 1e+20, 1e+21], "seebeck_coefficient_microvolt_per_K": {"300 K": [713, 515, 319, 148], "600 K": [813, 615, 418, 227], "900 K": [860, 661, 463, 268]}, "seebeck_coefficient_with_scattering_by_density_of_states_microvolt_per_K": {"300 K": [651, 453, 258, 82], "600 K": [747, 548, 351, 166], "900 K": [810, 612, 414, 224]}, "seebeck_coefficient_by_axis_microvolt_per_K": {"a": {"300 K": [697, 499, 303, 132], "600 K": [799, 601, 404, 216], "900 K": [850, 652, 454, 259]}, "b": {"300 K": [736, 538, 342, 167], "600 K": [835, 637, 439, 247], "900 K": [876, 678, 480, 283]}, "c": {"300 K": [747, 548, 352, 171], "600 K": [813, 614, 416, 218], "900 K": [847, 649, 450, 252]}}, "conductivity_over_relaxation_time_1e18_per_ohm_m_s": {"300 K": [0.0075, 0.075, 0.75, 7.1], "600 K": [0.0063, 0.063, 0.63, 6.0], "900 K": [0.0054, 0.054, 0.53, 5.2]}, "conductivity_over_relaxation_time_by_axis_1e18_per_ohm_m_s": {"a": {"300 K": [0.014, 0.14, 1.4, 12], "600 K": [0.01, 0.1, 1.0, 9.4], "900 K": [0.0083, 0.082, 0.82, 7.8]}, "b": {"300 K": [0.0064, 0.064, 0.65, 6.9], "600 K": [0.0065, 0.065, 0.65, 6.5], "900 K": [0.0061, 0.061, 0.61, 6.0]}, "c": {"300 K": [0.0022, 0.022, 0.23, 2.5], "600 K": [0.0022, 0.022, 0.22, 2.1], "900 K": [0.0018, 0.018, 0.18, 1.7]}}, "fermi_level_below_the_valence_band_top_eV": {"300 K": [-0.15, -0.09, -0.03, 0.05], "600 K": [-0.36, -0.24, -0.12, 0.01], "900 K": [-0.6, -0.42, -0.24, -0.05]}, "conductivity_mass_in_electron_masses": {"300 K": [3.7, 3.7, 3.8, 4.0], "600 K": [4.5, 4.5, 4.5, 4.7], "900 K": [5.3, 5.3, 5.3, 5.5]}, "seebeck_mass_in_electron_masses": {"300 K": [5.5, 5.5, 5.5, 6.0], "600 K": [6.0, 6.0, 6.0, 6.0], "900 K": [5.7, 5.7, 5.7, 5.6]}, "highest_power_factor_over_relaxation_time_1e10_W_per_m_K2_s": {"300 K": 16, "600 K": 31, "900 K": 37}, "doping_at_that_power_factor_per_cm3": {"300 K": 1e+21, "600 K": 1e+21, "900 K": 1e+21}, "seebeck_coefficient_at_that_power_factor_microvolt_per_K": {"300 K": 148, "600 K": 227, "900 K": 268}, "gap_of_these_bands_eV": 6.92}, "ground_state": {"method": "r²SCAN", "program": "dft", "energy_above_hull_meV_per_atom": 0, "magnetic_order": "none"}, "notes_on_the_results": {"notes": ["The bands have a gap of 6.92 eV, against a gap of 6.92 eV without spin–orbit coupling.", "Within 0.3 eV of their top, the valence bands have maxima at the zone-boundary point k = (1, 0, 0) (one valley), at the zone-boundary point k = (1, 0, 0.5) (one valley, 0.05 eV lower), at the zone-boundary point k = (0.5, 0.5, 0) (2 valleys, 0.08 eV lower) and at a point near k = (0.76, 0.29, 0) (4 valleys, 0.15 eV lower). Here k is in the reciprocal axes of the conventional cell. Valleys with a barrier of under 15 meV between them count as one.", "The highest power factor is sought among the dopings of 10¹⁷ to 10²¹ per cm³ that give the coefficient the carriers' own sign, and leave the Fermi level within 0.5 eV of the gap. At 300, 600 and 900 K it is still rising at one of those limits."], "on_the_method": {"known_error": "In our only tests with gaps over 1 eV in r²SCAN, on three oxides and TiCoSb, whose gaps reach 2.2 eV, it fell short of all 14 measured coefficients, typically by a third."}}, "run_times": {"this_property": ["r²SCAN+SOC single point with band energies, 3 runs (12 atoms, 72 k-points): from 9 s (bands at 29 k-points) to 20 s (bands at 142 k-points) on 16 vCPUs (AMD EPYC), summing to 44 s.", "BoltzTraP2, band interpolation and Boltzmann transport (12 atoms, 10 bands, 186 irreducible k-points): 7 s on 4 vCPUs (Intel Xeon).", "BoltzTraP2, band interpolation and search for valleys (12 atoms, 10 bands, 186 irreducible k-points): 3 s on 4 vCPUs (Intel Xeon).", "Together these used 12 vCPU-minutes."]}}